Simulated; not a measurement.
{"formula": "Y2IrO6", "space_group": "P2_1/c", "property": "orbital make-up of the electronic states", "method": {"name": "r²SCAN, with Löwdin's projections of the states", "program": "our DFT code", "known_error": "In our tests on 61 crystals, our DFT code and VASP agreed within 0.05 eV on a centre and 1 point on a share nine times in ten, but another choice of orbitals often changes a share by 10 to 60% of itself, and typically moves a centre by 0.1 eV, or by 0.3 for an early metal's d and 0.7 for a metal's p."}, "notes": ["Our DFT code projects the states on free atoms' orbitals, made orthogonal by Löwdin's method, and our own script averages over energy, so counts and shares are approximate.", "A shell's centre is the mean energy of the middle 80% of its filled states, over all its element's atoms, and its marks are the means around their 10% and 90% points. Its count includes its share of the bonds, so a formally empty shell has one too.", "What a shell has below the lowest energy that is counted, as in the 2s bands of N, O and F, is left out, so its count can be short.", "Energies are from the valence-band top, and states are counted down to −12 eV. A shell may have gaps between its marks, so its centre is a mean and needn't be a level. Weight in a distant band can pull a mark far out, and the centre too.", "The shares of the highest filled and the lowest empty state are means over any states that are degenerate with them. Those within 0.3 eV can differ, since a flatter band nearby can outweigh that state.", "The rest of the states lies in shells that aren't named, such as most elements' outer s, or in no orbital, as between the atoms. Most metals' empty p shells aren't projected on, so their neighbours' counts and shares take in part of that weight.", "The d shell of Y is wide enough to take in part of the neighbours' states, so its weight in the filled states can be too high.", "These states are calculated without spin–orbit coupling, which would split Ir 5d.", "The remaining notes are on the crystal's structure and ground state.", "The magnetic orders were compared without spin–orbit coupling, which is strong on Ir, and can change which is lowest.", "r²SCAN can choose the wrong magnetic order, or give one to a crystal that really has none."], "caution": "The crystal's structure or ground state is in some doubt; see the notes after the results.", "structure": {"cell": {"a": 5.304, "b": 5.824, "c": 8.869, "beta": 121.13}, "sites": [["Y", "4e", 0.2963, 0.0884, 0.7573], ["Ir", "2a", 0, 0, 0], ["O", "4e", 0.0809, 0.0678, 0.2321], ["O", "4e", 0.2326, 0.7229, 0.0841], ["O", "4e", 0.3506, 0.1664, 0.0524]], "relaxed_in": "r²SCAN", "starting_structure": "a calculated one from the Alexandria database"}, "values": {"filled_shells": {"Y 4d": {"electrons_per_atom": 1.1, "centre_eV": -3.39, "lower_mark_eV": -6.1, "upper_mark_eV": -1.3}, "Ir 5d": {"electrons_per_atom": 6.0, "centre_eV": -5.19, "lower_mark_eV": -6.6, "upper_mark_eV": -0.4}, "O 2p": {"electrons_per_atom": 4.8, "centre_eV": -2.82, "lower_mark_eV": -5.9, "upper_mark_eV": -0.9}}, "shares_within_0.3_eV_of_the_valence_band_top_percent": {"O 2p": 60, "Ir 5d": 34, "Y 4d": 4, "the rest": 2}, "shares_within_0.3_eV_of_the_conduction_band_bottom_percent": {"Ir 5d": 51, "O 2p": 42, "Y 4d": 4, "the rest": 3}, "shares_of_the_highest_filled_state_percent": {"O 2p": 63, "Ir 5d": 32, "Y 4d": 4, "the rest": 1}, "shares_of_the_lowest_empty_state_percent": {"Ir 5d": 53, "O 2p": 38, "Y 4d": 4, "the rest": 4}}, "ground_state": {"method": "r²SCAN", "program": "our DFT code", "energy_above_hull_meV_per_atom": 38, "magnetic_order": "antiferromagnetic"}, "notes_on_the_results": {"notes": ["The remaining notes are on the crystal's structure and ground state.", "Without a U, the gap in r²SCAN of a compound with moments on an open d shell can be several times too narrow."]}, "run_times": {"this_property": ["Our DFT code, r²SCAN single point with density of states (18 atoms, 120 k-points, 880-point k-mesh for the density of states, spin-polarised): 2.1 min on 16 vCPUs (AMD EPYC)."]}}